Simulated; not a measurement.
{"formula": "Mg3V2O8", "space_group": "Cmce", "property": "lattice thermal conductivity", "of": {"temperature_K": 600}, "method": {"name": "the phonons' Boltzmann equation with three-phonon, four-phonon and isotope scattering, and wave-like tunnelling between branches, on forces from r²SCAN", "program": "The DFT code, phono3py 4.13 and FourPhonon 1.3, with our own scripts for the force constants", "known_error": "In our test of r²SCAN near 300 K on 44 crystals that are bonded in three dimensions, it lay typically 13% above single crystals' measured values and 50% above polycrystals', and one in ten was off by a factor of 2."}, "notes": ["The crystal is taken as perfectly ordered, and any mixing of its elements on one kind of site, as in a solid solution, would usually lower the conductivity, and greatly if their masses differ widely.", "The conductivity is a mean over directions, for the perfect lattice as it is at 0 K, whether or not that survives to this temperature.", "The force constants were fitted to the forces in 54 randomly displaced supercells, with Born charges found by perturbation theory with r²SCAN.", "The strongest bonds set the cubic forces' share, which says little of a loosely held atom.", "The carriers' medians are weighted by the heat that each mode carries, and that of the free path needn't be the product of the other two. These medians follow whichever modes still carry the heat, so more scattering can raise them.", "Branches are counted from the lowest at each wavevector.", "The phonons' mesh has 210 wavevectors, and a listed mode's share of the heat is that of all its equivalent wavevectors together. The modes nearest Γ also stand for the longer waves that the mesh misses, so their shares, and those of the lowest frequencies, depend on the mesh.", "Tunnelling between branches is in the conductivity, and is left out of the shares of the heat and of the medians. Tunnelling isn't calculated again for any figure in grains, with one isotope or without four-phonon scattering.", "The grains' walls are taken to scatter every phonon.", "Wavevectors q are in the reciprocal axes of the conventional cell.", "The remaining notes are on the crystal's structure and ground state.", "In our tests on thirteen oxides of pentavalent V, the gap in r²SCAN was from 13% narrower than the measured one to 30% wider, and more often wider."], "caution": "The crystal's structure or ground state is in some doubt; see the notes after the results.", "structure": {"cell": {"a": 6.031, "b": 11.438, "c": 8.29}, "sites": [["Mg", "4a", 0, 0, 0], ["Mg", "8e", 0.25, 0.1357, 0.25], ["V", "8f", 0, 0.1203, 0.6198], ["O", "8f", 0, 0.0025, 0.2459], ["O", "8f", 0, 0.2481, 0.7264], ["O", "16g", 0.2286, 0.1176, 0.5011]], "relaxed_in": "r²SCAN", "starting_structure": "a calculated one from the Materials Project"}, "values": {"conductivity_W_per_m_K": 4.8, "conductivity_by_axis_W_per_m_K": {"a": 4.8, "b": 4.4, "c": 5.2}, "isotopically_pure_conductivity_W_per_m_K": 4.8, "conductivity_in_100_nm_grains_W_per_m_K": 3.8, "lattice_thermal_diffusivity_mm2_per_s": 1.4, "isochoric_heat_capacity_MJ_per_m3_K": 3.4, "heat_carriers": {"median_free_path_nm": 18, "median_speed_km_per_s": 4.2, "median_lifetime_ps": 4.2, "percent_of_heat_capacity_that_carries_half_the_heat": 0.59}, "frequency_below_which_heat_is_carried_cm-1": {"50%": 87, "90%": 228}, "percent_of_heat_by_frequency_cm-1": {"0 to 50": 19, "50 to 100": 41, "100 to 150": 21, "150 to 200": 6, "200 to 250": 4, "250 to 300": 2, "300 to 350": 1, "over 350": 5}, "percent_of_heat_by_branch": {"1": 23, "2": 31, "3": 20, "4": 4, "5": 4, "6": 1, "7 to 78": 17}, "modes_that_carry_the_most_heat": [{"branch": 2, "at": "q = (0, 1/3, 0)", "equivalent_wavevectors": 2, "frequency_cm-1": 42, "speed_km_per_s": 4.2, "lifetime_ps": 33, "percent_of_heat": 4.4}, {"branch": 1, "at": "q = (0, 0, 1/5)", "equivalent_wavevectors": 2, "frequency_cm-1": 34, "speed_km_per_s": 4.2, "lifetime_ps": 39, "percent_of_heat": 4.1}, {"branch": 2, "at": "q = (0, 0, 1/5)", "equivalent_wavevectors": 2, "frequency_cm-1": 38, "speed_km_per_s": 4.7, "lifetime_ps": 27, "percent_of_heat": 3.6}, {"branch": 3, "at": "q = (0, 1/3, 1/5)", "equivalent_wavevectors": 4, "frequency_cm-1": 96, "speed_km_per_s": 7.0, "lifetime_ps": 5.9, "percent_of_heat": 3.4}, {"branch": 2, "at": "q = (1/7, 1/3, 1/5)", "equivalent_wavevectors": 8, "frequency_cm-1": 69, "speed_km_per_s": 4.4, "lifetime_ps": 8.7, "percent_of_heat": 3.4}, {"branch": 2, "at": "q = (1/7, 0, 0)", "equivalent_wavevectors": 2, "frequency_cm-1": 39, "speed_km_per_s": 4.8, "lifetime_ps": 24, "percent_of_heat": 3.2}, {"branch": 3, "at": "q = (0, 1/3, 0)", "equivalent_wavevectors": 2, "frequency_cm-1": 78, "speed_km_per_s": 7.5, "lifetime_ps": 7.4, "percent_of_heat": 3.2}, {"branch": 1, "at": "q = (1/7, 1/3, 0)", "equivalent_wavevectors": 4, "frequency_cm-1": 56, "speed_km_per_s": 4.3, "lifetime_ps": 14, "percent_of_heat": 3.0}], "heat_capacity_weighted_anharmonic_linewidth_percent_of_frequency": 3.3, "cubic_forces_at_classical_thermal_displacements_percent_of_harmonic": 21, "four_phonon_percent_of_heat_carrying_phonons_scattering": 7, "tunnelling_percent_of_conductivity": 18}, "ground_state": {"method": "r²SCAN", "program": "dft", "energy_above_hull_meV_per_atom": 0, "magnetic_order": "none"}, "notes_on_the_results": {"notes": ["The conductivity would be 7% higher without four-phonon scattering, and unchanged in the relaxation-time approximation.", "Our own correction for the longest sound waves, which phono3py's mesh samples poorly, gives 15% of the conductivity.", "A separate calculation of its harmonic spectrum, by frozen waves, found no imaginary mode at its own wavevectors.", "The remaining notes are on the crystal's structure and ground state.", "Learned potentials relaxed some other structures of this formula and put them higher, and DFT didn't calculate them, so one may still be lower."]}, "run_times": {"this_property": ["Drawing of randomly displaced supercells: 3 s on 4 vCPUs (Intel Xeon).", "r²SCAN single point, 58 runs: from 10 s (78 atoms, 4 k-points) to 3.0 min (130 atoms, 4 k-points) on 16 vCPUs, summing to 33 min.", "r²SCAN DFPT permittivity and Born charges with their ground state (26 atoms, 45 k-points): 2.2 min on 16 vCPUs (AMD EPYC).", "phono3py and FourPhonon, phonon Boltzmann transport with three-phonon scattering and randomly sampled four-phonon processes, after a fit of force constants to given forces (26 atoms, 210 three-phonon q-points): 4.5 min on 16 vCPUs (AMD EPYC).", "Together these used 11 vCPU-hours."]}}